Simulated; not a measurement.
{"formula": "Sr2Rh2Si", "space_group": "C2/c", "property": "Bader charges", "method": {"name": "r²SCAN, with Bader's analysis of the density", "program": "our DFT code", "known_error": "In our tests on over 100 crystals, our DFT code's and VASP's mean charges of an element differed by 0.01 e in the median, and by about 0.3 e at most, in perchlorates, where our DFT code's match a calculation with all the electrons."}, "notes": ["A Bader charge is not an oxidation state: in a salt it's usually smaller, and in an alloy it also counts how the atoms share the space.", "Our own script averages the atoms' charges, and gives any maximum of the density on a bond between two like atoms of a non-metal or metalloid to those atoms.", "Electrons between the atoms, as in an electride, count as an atom's unless the density has a maximum there."], "structure": {"cell": {"a": 10.434, "b": 5.988, "c": 7.383, "beta": 100.96}, "sites": [["Sr", "8f", 0.1487, 0.1233, 0.1441], ["Rh", "8f", 0.1198, 0.3775, 0.51], ["Si", "4e", 0, 0.5712, 0.25]], "relaxed_in": "r²SCAN", "starting_structure": "a calculated one from the Alexandria database"}, "values": {"mean_charges_e": {"Sr": 1.28, "Rh": -1.43, "Si": 0.3}, "mean_basin_volumes_Å3": {"Sr": 19.7, "Rh": 27.4, "Si": 18.9}}, "ground_state": {"method": "r²SCAN", "program": "our DFT code", "energy_above_hull_meV_per_atom": 11, "magnetic_order": "none"}, "run_times": {"this_property": ["Our DFT code, r²SCAN single point with Bader charges (10 atoms, 480 k-points): 16 s on 16 vCPUs (AMD EPYC)."]}}